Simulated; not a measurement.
{"formula": "ScPTe", "space_group": "Pmmn", "property": "one free layer's structure and bands, and the energy to peel it off the crystal", "method": {"name": "r²SCAN+rVV10", "program": "dft", "known_error": "In our tests its exfoliation energies lay within the wide scatter of measurements for three crystals and 35% under the one measurement for a fourth, and of gapless layers only graphene has been compared, whose work function it put 0.3 eV too low."}, "notes": ["The layer's values leave out spin–orbit coupling.", "The shortest contact between the crystal's layers is Te–Te.", "The layer was relaxed with about 14 Å of vacuum between its images, keeping its symmetry, and wasn't tested for distortions or unstable vibrations. Its cell is converged to about 0.3% by its stress, with any steps made between relaxations in fixed cells.", "The space group and the ground state are the bulk crystal's, as are the sizes of the errors in the later notes, though their warnings about the method hold for the layer too."], "caution": "The crystal's structure or ground state is in some doubt; see the notes after the results.", "values": {"exfoliation_energy_meV_per_Å2": 23.8, "exfoliation_energy_meV_per_atom": 52, "layer_band_gap_eV": 0.0, "layer_states_at_fermi_level_per_eV_per_atom": 0.33, "layer_work_function_eV": 5.42, "layer_magnetic_order": "none", "layer_thickness_between_outermost_nuclei_Å": 7.05, "layer_strain_when_freed_percent": {"least": -0.5, "greatest": 0.2}, "layer_spacing_in_the_crystal_Å": 10.26, "shortest_contact_between_layers_Å": 4.13}, "structure": {"free_layer": {"layer_group_in_its_standard_setting": "pmmn", "cell": {"a": 3.523, "b": 3.729, "gamma": 90.0}, "columns": ["element", "x", "y", "height_Å"], "atoms": [["Sc", 0.25, 0.25, -2.052], ["Sc", 0.75, 0.75, 2.052], ["P", 0.25, 0.75, -0.009], ["P", 0.75, 0.25, 0.009], ["Te", 0.75, 0.75, -3.527], ["Te", 0.25, 0.25, 3.527]], "relaxed_in": "r²SCAN+rVV10"}, "bulk_crystal": {"origin_choice": 2, "cell": {"a": 3.539, "b": 3.722, "c": 10.261}, "sites": [["Sc", "2a", 0.25, 0.25, 0.2006], ["P", "2b", 0.25, 0.75, 0.0008], ["Te", "2a", 0.25, 0.25, 0.6578]], "relaxed_in": "r²SCAN+rVV10", "starting_structure": "a calculated one from the Alexandria database"}}, "ground_state": {"method": "r²SCAN+rVV10", "program": "dft", "energy_above_hull_meV_per_atom": 78, "magnetic_order": "none"}, "notes_on_the_results": {"notes": ["The remaining notes are on the crystal's structure and ground state.", "The crystal's relaxation began in space group P2_1/m with 6 atoms in the primitive cell, and ended within 0.03 Å of the higher symmetry of space group Pmmn.", "Started from a learned potential's guess instead, DFT relaxes the crystal into another form, with space group P2_1/m and 22.49 Å³ per atom, which is 13 meV per atom lower, and which the energy above the hull doesn't count."]}, "run_times": {"this_property": ["r²SCAN+rVV10 single point, 6 runs (6 atoms): from 9 s (240 k-points, cell with vacuum) to 23 s (240 k-points, spin-polarised, cell with vacuum) on 16 vCPUs (AMD EPYC), summing to 94 s.", "r²SCAN+rVV10 single point (6 atoms, 240 k-points, cell with vacuum): 20 s on 4 vCPUs (AMD EPYC).", "r²SCAN+rVV10 relaxation in a fixed cell, 4 runs (6 atoms, 240 k-points, cell with vacuum): from 10 s (4 steps) to 12 s (3 steps) on 16 vCPUs (AMD EPYC), summing to 44 s.", "r²SCAN+rVV10 single point with band energies (6 atoms, 240 k-points, bands at 175 k-points, cell with vacuum): 11 s on 16 vCPUs (AMD EPYC).", "Together these used 41 vCPU-minutes."]}}